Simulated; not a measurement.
{"formula": "MgTiO3", "space_group": "R3c", "property": "refractive index and optical absorption", "method": {"name": "r²SCAN by independent particles, moved to HSE06's gap, without excitons, local fields, phonons or spin–orbit coupling", "program": "dft", "known_error": "In our tests on 54 crystals with direct gaps over 1.2 eV, it missed the refractive index measured below the gap by 3% on average, while Abbe numbers were about a quarter too high, and absorption near the edge was often only half the measured."}, "notes": ["The onsets share the error of HSE06's gap. In our tests on 35 oxides of early transition metals to which it gave over 4 eV, HSE06's gap was always wider than the measured one, mostly an edge of absorption, by 1.0 eV on average.", "Coordinates of k are in the reciprocal axes of the conventional cell.", "The remaining notes are on the crystal's structure and ground state.", "In a wide-gap oxide of Ti, V, Nb, Ta, Mo or W, the gap in r²SCAN is typically 0 to 15% below the measured edge of absorption, by our tests."], "caution": "The crystal's structure or ground state is in some doubt; see the notes after the results.", "structure": {"cell": {"a": 5.069, "c": 13.743}, "sites": [["Mg", "6a", 0, 0, 0], ["Ti", "6a", 0, 0, 0.2141], ["O", "18b", 0.0425, 0.3465, 0.2734]], "relaxed_in": "r²SCAN", "starting_structure": "a calculated one from the Materials Cloud three-dimensional crystals database, as copied in the data set Massive Atomic Diversity"}, "values": {"refractive_index_at_long_wavelengths": 2.09, "electronic_permittivity": 4.36, "refractive_index_at_589_nm": 2.14, "refractive_index_at_589_nm_by_polarisation": {"across c": 2.19, "along c": 2.05}, "birefringence_at_long_wavelengths": 0.121, "birefringence_at_589_nm": 0.133, "abbe_number": 27, "onset_of_direct_absorption_at_1_per_μm_eV": 5.32, "onset_above_band_gap_eV": 0.2, "onset_of_direct_absorption_at_10_per_μm_eV": 5.34, "direct_absorption_at_589_nm_per_μm": 0, "efficiency_of_an_ideal_solar_cell_0.5_μm_thick_by_direct_absorption_percent": 0.0}, "measured": ["Measured on MgTiO3 (geikielite (hexagonal), R-3): refractive index 2.19 (mean index).", "Measured on MgTiO3 (geikielite, R-3): refractive index 2.31 (single crystal, in the basal plane, natural mineral).", "Measured on MgTiO3 (geikielite, R-3): refractive index 1.95 (at 589 nm, along c).", "Measured on MgTiO3 (geikielite, R-3): refractive index 2.31 (at 589 nm, in the basal plane).", "Measured on MgTiO3 (geikielite, R-3): refractive index 1.95 (single crystal, along c, natural mineral)."], "ground_state": {"method": "r²SCAN", "program": "dft", "energy_above_hull_meV_per_atom": 21, "magnetic_order": "none"}, "notes_on_the_results": {"notes": ["Every transition is moved up by 1.26 eV, which makes the least direct gap 5.32 eV, as in HSE06. The band gap in HSE06 is 5.11 eV, and without phonons nothing is absorbed between the two.", "The transition across r²SCAN's least direct gap, at a point near k = (0.33, 0.33, 0), is weak: its Kane energy 2|p|²/m is 0.25 eV, as a mean over polarisations (0.29 across c and 0.16 along c). The first transition at that point whose mean Kane energy is 1 eV or more lies 3.00 eV higher. But absorption is strong just above that gap, so the transition across the least direct gap doesn't describe the edge.", "Up to 12 eV, the mean ε₂, smoothed, has peaks of 9.4 at 6.4 eV and 6.3 at 8.8 eV.", "The remaining notes are on the crystal's structure and ground state.", "The crystal lies 21 meV per atom above another structure of this formula, a measured one (COD 9003758) in space group R-3."]}, "run_times": {"this_property": ["HSE06 single point with band energies (10 atoms, 4×4×4 k-mesh, bands at 4 k-points): 13 s on 16 vCPUs (AMD EPYC).", "r²SCAN single point with independent-particle optics, 2 runs (10 atoms, 196 k-points): 8 s (1 k-point for the optics, 27 empty bands) and 3.0 min (36 empty bands) on 4 vCPUs.", "Together these used 16 vCPU-minutes."]}}